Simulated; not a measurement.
{"formula": "LiDyGe", "space_group": "P-62m", "property": "band gap", "method": {"name": "HSE06, without phonons or spin–orbit coupling", "program": "our DFT code", "known_error": "In our tests HSE06 closed several narrow gaps, of up to 0.3 eV, and an optical one of 0.75 eV. A zero can also be false where the real crystal has a lower symmetry."}, "notes": ["The remaining notes are on the crystal's structure and ground state.", "Dy is calculated as trivalent, with its 4f electrons held in the core, so their moment and levels are left out. Its PAW file is pslibrary's, regenerated with an added f projector that was set by agreement with VASP."], "caution": "The crystal's structure or ground state is in some doubt; see the notes after the results.", "values": {"band_gap_eV": 0.0}, "structure": {"cell": {"a": 7.053, "c": 4.228}, "sites": [["Li", "3f", 0.2329, 0, 0], ["Dy", "3g", 0.5775, 0, 0.5], ["Ge", "1b", 0, 0, 0.5], ["Ge", "2c", "1/3", "2/3", 0]], "relaxed_in": "r²SCAN", "starting_structure": "a calculated one from the Materials Project"}, "ground_state": {"method": "r²SCAN", "program": "our DFT code", "energy_above_hull_meV_per_atom": 0, "band_gap_eV": 0.0, "magnetic_order_without_4f_moments": "none"}, "notes_on_the_results": {"notes": ["The valence and conduction bands overlap, by at least 0.13 eV.", "The remaining notes are on the crystal's structure and ground state.", "Learned potentials relaxed some other structures of this formula and put them higher, and DFT didn't calculate them, so one may still be lower.", "The ground state's bands, in r²SCAN, touch or overlap only slightly, and that functional can close a real gap."]}, "run_times": {"this_property": ["Our DFT code, HSE06 single point with band energies (9 atoms, 112 k-points, bands at 2 k-points): 69 s on 16 vCPUs (AMD EPYC)."]}}